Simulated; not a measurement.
{"formula": "Sc2CoRh", "space_group": "P4/mmm", "property": "magnetic ground state among collinear orders", "method": {"name": "r²SCAN", "program": "dft", "known_error": "On metals of V to Ni other than oxides and halides in our tests, it told rightly whether a magnet has a net moment or is an antiferromagnet in 82 of 96, made strong magnets' net moments 14% too large on average, and gave moments to 13 of 22 that have no magnetic order. Its competing phases and elements may have used any of our builds. Put on one zero, their energies agreed within 0.13 meV per atom in nine of ten, but about one magnetic run in fifty ended in another state."}, "notes": ["The moments are spins alone, and a site's is that within a sphere whose radius is about 0.4 of its atom's shortest bond.", "The polarisation is averaged over about 0.1 eV.", "Moments that are too large can reverse the polarisation's sign, as they do in iron.", "In our tests r²SCAN made most magnetic metals' net moments too large, a few by over half. A weak moment can be several times too large, and even a large one may not be real."], "caution": "Some of these results are doubtful; see the notes after them.", "values": {"magnetic_order": "ferromagnetic", "kind_of_order_is_decided_in_this_method": true, "net_moment_μB_per_formula_unit": 0.32, "magnetisation_T": 0.059, "site_moments_μB": {"Sc": -0.21, "Co": 1.22, "Rh": 0.04}, "spin_polarisation_at_fermi_level_percent": 24, "list_of_orders": [{"order": "parallel spins on Co", "energy_meV_per_magnetic_atom": 0}, {"order": "spins opposed in none of the Co–Co pairs at 3.17 Å, none at 4.48 Å and half at 6.40 Å", "energy_meV_per_magnetic_atom": 25}, {"order": "spins opposed in half of the Co–Co pairs at 3.17 Å, all at 4.48 Å and none at 6.40 Å", "energy_meV_per_magnetic_atom": 31}, {"order": "spins opposed in none of the Co–Co pairs at 3.17 Å, none at 4.48 Å and all at 6.40 Å", "energy_meV_per_magnetic_atom": 33}, {"order": "spins opposed in all of the Co–Co pairs at 3.17 Å, none at 4.48 Å and none at 6.40 Å", "energy_meV_per_magnetic_atom": 127}]}, "structure": {"cell": {"a": 3.168, "c": 6.388}, "sites": [["Sc", "2g", 0, 0, 0.2435], ["Co", "1c", 0.5, 0.5, 0], ["Rh", "1d", 0.5, 0.5, 0.5]], "relaxed_in": "r²SCAN", "starting_structure": "a calculated one from the Alexandria database"}, "ground_state": {"method": "r²SCAN", "program": "dft", "energy_above_hull_meV_per_atom": 0}, "notes_on_the_results": {"notes": ["By their coarse meshes of k-points, the list's energies can be several meV off.", "Learned potentials relaxed some other structures of this formula and put them higher, and DFT didn't calculate them, so one may still be lower.", "This is the lowest state found from nine collinear starts. The list's distances and energies, per Co, are from rougher runs with fewer k-points, on the structure relaxed from parallel spins. With the two compared states relaxed and with the full k-points, the best other state of short period (spins opposed in none of the pairs at 3.17 Å, none at 4.48 Å and all at 6.40 Å) lies 21 meV per Co higher. An order that turns over less often, as with two layers up and two down, or unevenly, as with one spin in four, lies closer to parallel spins, at +15.9 meV per Co with the full k-points, but isn't counted as the best other state. The list leaves out further states, from +83 up."]}}